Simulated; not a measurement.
{"formula": "UB4", "space_group": "P4/mbm", "property": "relaxed structure and formation energy", "method": {"name": "r²SCAN", "program": "dft", "known_error": "On compounds of Pa to Cm in our tests, with or without rVV10, it missed over 50 measured formation enthalpies by 0.07 to 0.08 eV per atom and 147 volumes by 2.2% on average."}, "notes": ["A learned potential took the relaxation's first steps, and DFT finished it. No distortion of lower symmetry was looked for, except any that an order of spins or orbitals brings, so the crystal may be unstable against one.", "The values with spin–orbit coupling rest on a further run, with no atom moved and the spins started along c. All the others leave it out. With Pa to Cm we haven't tested the coupling's effect on the formation energy, which can differ much between functionals.", "The hull is built from a list of measured and predicted phases of these elements, in the same method. Most of those were relaxed by a learned potential and then loosely by DFT, which in a few left the potential's cell as it was.", "In our tests the cohesive energies of Th to Cm missed by up to 1 eV per atom.", "A label such as B1 counts that element's sites, in the structure's order.", "Our list of phases has no other structure of this formula, so none was compared.", "A partly filled 5f shell has several states in r²SCAN, and a calculation can end in one that is up to 0.1 eV per atom above the lowest, with another gap and another ranking of the magnetic orders. In our tests, r²SCAN's volumes for metals with moments on uranium ran from 4% too small to 7% too large.", "The moments on uranium are the spins alone, without the orbital moment, which opposes the spin and is usually as large or larger. The real moments on uranium, and their order, may be quite different, and in many such metals they vanish.", "Uranium has no stable isotope, so this crystal is radioactive.", "r²SCAN can give a metal moments that are too large, or that the real one lacks, and can choose the wrong order."], "caution": "Some of these results are doubtful; see the notes after them.", "values": {"formation_energy_eV_per_atom": -0.564, "energy_above_hull_meV_per_atom": 0, "cohesive_energy_eV_per_atom": 6.61, "band_gap_eV": 0.0, "states_at_fermi_level_per_eV_per_atom": 0.11, "unenhanced_sommerfeld_coefficient_mJ_per_K2_per_mol_of_atoms": 0.27, "density_g_per_cm3": 9.25, "volume_Å3_per_atom": 10.1, "magnetic_order": "antiferromagnetic", "kind_of_order_is_decided_in_this_method": true, "net_moment_μB_per_formula_unit": 0.0, "formation_energy_with_spin_orbit_eV_per_atom": -0.569, "band_gap_with_spin_orbit_eV": 0.0, "states_at_fermi_level_with_spin_orbit_per_eV_per_atom": 0.22, "dimensions_of_bonding": 3, "is_polar": false, "nearest_neighbours_Å": {"B–B": 1.61, "U–B": 2.71}, "neighbours": {"U": "18 B at 2.71 to 3.01 Å and 5 U (4 at 3.65 and 1 at 3.79 Å)", "B1": "5 B (1 at 1.61 and 4 at 1.76 Å) and 4 U at 2.71 Å", "B2": "3 B (2 at 1.70 and 1 at 1.76 Å) and 6 U (4 at 2.90 and 2 at 3.01 Å)", "B3": "5 B (1 at 1.70, 2 at 1.76 and 2 at 1.82 Å) and 4 U (2 at 2.74 and 2 at 2.79 Å)"}, "lowest_mixture_of_other_formulas": [{"formula": "UB6", "space_group": "Pm-3m", "share_of_atoms": 0.7, "formation_energy_eV_per_atom": -0.391, "structure_is_by_analogy": true}, {"formula": "UB2", "space_group": "P6/mmm", "share_of_atoms": 0.3, "formation_energy_eV_per_atom": -0.597, "structure_is_from": "the Materials Project"}], "energy_above_that_mixture_meV_per_atom": -111}, "measured": ["Measured at an unlisted temperature: a = 7.080 Å and c = 3.978 Å (Blum and Bertaut, Acta Crystallographica, 1954; COD 1008113). The relaxed volume is 1.3% larger. In the measured cell, the relaxed fractional coordinates put every atom within 0.05 Å of its measured place.", "The measured Sommerfeld coefficient is 24.9 mJ/K² per mole of formula units (quoted by the paper “Magnetoresistance and de Haas-van Alphen Effect in UB₄”).", "Measured: Sommerfeld coefficient 4.98 mJ/(K² mol of atoms).", "Measured: cohesive energy 6.36 eV per atom (tetragonal, atomization energy from thermochemical data at 298 K).", "Measured: density 9.4 g/cm³.", "Measured: formation enthalpy -245.6 kJ/mol, or -0.50909 eV/atom (298 K).", "Measured: formation enthalpy -245.7 kJ/mol (298 K).", "Measured: formation enthalpy -245.6 kJ/mol (298 K).", "Measured: volume 9.97 Å³/atom (diffraction)."], "structure": {"cell": {"a": 7.096, "c": 4.013}, "sites": [["U", "4g", 0.1887, 0.6887, 0], ["B", "4e", 0, 0, 0.2004], ["B", "4h", 0.4122, 0.9122, 0.5], ["B", "8j", 0.0377, 0.1774, 0.5]], "relaxed_in": "r²SCAN", "before_relaxation": {"source": "a measured one from the Crystallography Open Database", "space_group": "P4/mbm", "cell": {"a": 7.08, "c": 3.978}, "sites": [["U", "4g", 0.19, 0.69, 0], ["B", "4e", 0, 0, 0.213], ["B", "4h", 0.414, 0.914, 0.5], ["B", "8j", 0.042, 0.174, 0.5]]}}, "notes_on_the_results": {"notes": ["The states at the Fermi level are averaged over about 0.1 eV. Its bands overlap so little that this average may be what gives it most of them, so they and the Sommerfeld coefficient are only rough.", "The formation energy is relative to α-U and α-rhombohedral B.", "The relaxed crystal is itself among the listed phases, one from the Materials Project, and the Materials Project or the COD lists a sample in its space group.", "In its magnetic order, a distortion strains the crystal by up to 0.2% and shifts atoms by up to 0.01 Å, which is averaged out in the structure that is given.", "Any gap is under 0.05 eV, as the valence and conduction bands touch or nearly do. They are at most 0.01 eV apart. DFT can miss strong correlation in the 5f bands of uranium, so the real states at the Fermi level may be quite different.", "With spin–orbit coupling any gap is at most 0.04 eV."]}, "run_times": {"relaxation_and_ground_state": ["r²SCAN single point, 2 runs (20 atoms): 22 s (216 k-points, light settings) and 37 s (48 k-points, spin-polarised) on 4 vCPUs (AMD EPYC).", "r²SCAN single point, 15 runs (spin-polarised): from 19 s (20 atoms, 250 k-points, light settings) to 5.8 min (20 atoms, 450 k-points) on 16 vCPUs, summing to 17 min.", "r²SCAN relaxation, 4 runs (20 atoms, spin-polarised): from 97 s (192 k-points, 7 steps) to 8.1 min (180 k-points, 7 steps) on 16 vCPUs (AMD EPYC), summing to 19 min.", "r²SCAN single point with band energies, 4 runs (20 atoms, 450 k-points, spin-polarised): from 4.8 min (bands at 24 k-points) to 6.5 min (bands at 589 k-points) on 16 vCPUs (AMD EPYC), summing to 22 min.", "r²SCAN single point with density of states (20 atoms, 108 k-points, 864-point k-mesh for the density of states, spin-polarised): 2.1 min on 16 vCPUs (AMD EPYC).", "r²SCAN+SOC single point with density of states (20 atoms, 108 k-points, 864-point k-mesh for the density of states): 15 min on 16 vCPUs (AMD EPYC).", "r²SCAN+SOC single point with band energies (20 atoms, 108 k-points, bands at 16 k-points): 11 min on 16 vCPUs (AMD EPYC).", "Together these used 23 vCPU-hours."]}}